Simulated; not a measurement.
{"formula": "HfCuSn", "space_group": "P6_3mc", "property": "optical response and colour of a metal", "method": {"name": "r²SCAN", "program": "dft", "known_error": "In our tests on 21 metals, its reflectance near 633 nm missed the measured one by 4 percentage points in the median, but by 19 to 28 in copper, TiN and AuAl₂, and in an earlier test by 38 in VN."}, "notes": ["The spectrum is that of independent particles, without local fields or spin–orbit coupling. The free electrons' damping isn't calculated, but taken as 0.1 eV. The transitions between bands are smeared by 0.1 eV, and their lifetimes, which would smooth peaks and dips, are left out.", "A reflectance is a flat surface's at normal incidence, and the colour is that of its mirror reflection in daylight. They and ε are means over polarisations. The film is free-standing and has that mean ε, and the sunlight is AM1.5G. The sphere is far smaller than the wavelength, and a value for a range is a mean over photon energy. The dip is the lowest clear local minimum from 390 to 750 nm, and its place is only rough.", "r²SCAN puts the filled d bands of Cu too high, so any transitions from them begin too low, in a true metal by some tenths of an eV.", "The lowest plasmon is taken as the first energy at which ε₁ rises through zero with an ε₂ under 2, or under 5 if that zero is sharp. The strongest peak of energy loss can lie far higher. Over 8 eV ε₁ often grazes zero, so the plasmon can be many eV wide, and another zero could have counted. Its energy hasn't been tested against measurement."], "values": {"unscreened_plasma_energy_of_free_electrons_eV": 3.25, "least_unscreened_plasma_energy_over_polarisations_eV": 2.3, "polarisation_of_plasmon_and_onset": "along c", "lowest_plasmon_eV": 15.54, "interband_onset_eV": null, "reflectance_percent": {"450 nm": 48, "550 nm": 45, "633 nm": 50, "650 nm": 51}, "permittivity_at_633_nm": {"ε1": 4.1, "ε2": 18}, "dip_in_reflectance": {"wavelength_nm": 390, "reflectance_percent": 43}, "interband_ε2": {"0.5 eV": 28, "0.75 eV": 24, "1 eV": 22, "1.25 eV": 21, "1.5 eV": 27, "2 eV": 18, "3 eV": 14, "5 eV": 11}, "colour_CIELAB": {"L*": 74, "a*": 3, "b*": -1, "C*": 4}, "sunlight_absorbed_by_an_opaque_piece_percent": 49, "daylight_through_a_10_nm_film_percent": 27, "width_of_hyperbolic_range_eV": 0.0, "absorption_of_a_small_sphere_in_water_um2_per_um3": {"400 to 700 nm": 12, "700 to 1350 nm": 4.4}, "mean_interband_ε2_from_800_to_2500_nm": 24}, "structure": {"cell": {"a": 4.446, "c": 6.432}, "sites": [["Hf", "2a", 0, 0, 0], ["Cu", "2b", "1/3", "2/3", 0.1839], ["Sn", "2b", "1/3", "2/3", 0.7555]], "relaxed_in": "r²SCAN", "starting_structure": "a calculated one from the Materials Project"}, "ground_state": {"method": "r²SCAN", "program": "dft", "energy_above_hull_meV_per_atom": 0, "magnetic_order": "none"}, "notes_on_the_results": {"notes": ["The free electrons' plasma energy is 3.25 eV (2.3 across c and 4.6 along c). The plasmon is given for light polarised along c, where the crystal conducts best. That polarisation's ε₁ first rises through zero at 0.83 eV, but with an ε₂ of 16 that is too damped to count as a plasmon. The lowest zero that is sharp, or has little loss, is the plasmon at 15.54 eV.", "Up to 8 eV, the mean ε₂ of the transitions between bands has local peaks of 27 at 1.6 eV and 19 at 3.4 eV. For light polarised along c, the ε₂ of the transitions between bands is already over 1 at 0.3 eV, the lowest energy that is looked at, so no onset is given. A clear window, in which it stays under 1 just above the plasmon, is looked for only where the plasmon lies under 5 eV.", "At 633 nm, by axis, ε is 7.7 + 18i across c and −3.2 + 20i along c. Depending on the polarisation, it reflects 47% across c and 57% along c, a contrast of 10 points.", "The absorption of a small sphere of it in water has no strong, clear peak between 0.5 and 5 eV, but rises to 48 μm² per μm³ by 5 eV. The sphere's plasmon needs ε₁ near −3.5 and a small ε₂.", "From 0.35 eV to 0.83 eV, ε₁ is negative for one polarisation and positive for another, and that is the widest of several such stretches. But to count as hyperbolic it has to be larger in size than ε₂ in both, and no such range is 0.05 eV wide. Within that stretch it comes nearest at 0.74 eV, where ε is 12 + 32i across c and −7.0 + 17i along c."]}, "run_times": {"this_property": ["r²SCAN single point with independent-particle optics (6 atoms, 700 k-points, 43 empty bands): 37 min on 4 vCPUs (AMD EPYC)."]}}